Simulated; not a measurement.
{"formula": "LaGaOS2", "space_group": "Pbcm", "property": "Seebeck coefficient against doping and temperature", "of": {"carriers": "holes"}, "method": {"name": "Boltzmann equation at a constant relaxation time, on r²SCAN's bands with spin–orbit coupling", "program": "The DFT code and BoltzTraP2 26.3.1", "known_error": "In our only tests with gaps over 1 eV in r²SCAN, on three oxides and TiCoSb, whose gaps reach 2.2 eV, it fell short of all 14 measured coefficients, typically by a third. Our checks add no k-points between the lines that a note describes, so a value can occasionally be off by several times what they show, above all where many bands cross near an edge, as in a supercell."}, "notes": ["Each mass is that of one parabolic band with as many holes and the same conductivity or Seebeck coefficient.", "The values without an axis are for grains of all orientations side by side.", "While one sign of carrier conducts, the coefficient depends on how the relaxation time changes with energy, and not on its length. The second set of values has scattering in proportion to the density of states, which in doped crystals missed measurements by more, nearly always falling short, and sometimes had the wrong sign.", "The highest power factor is sought among the dopings of 10¹⁷ to 10²¹ per cm³ that give the coefficient the carriers' own sign, and leave the Fermi level within 0.5 eV of the gap.", "Doping only moves the Fermi level in the static crystal's bands, which is crude at 10²¹ per cm³. Phonon drag and polarons are left out, and whether the crystal can be so doped or so heated isn't calculated.", "The remaining notes are on the crystal's structure and ground state.", "A real form can lie above another if it is made at high pressure or temperature. DFT can also misrank two forms, as r²SCAN puts rutile above anatase, and hcp Co above bcc.", "The gap in r²SCAN is typically 20 to 30% too narrow, by our tests."], "values": {"net_doping_per_cm3": [1e+18, 1e+19, 1e+20, 1e+21], "seebeck_coefficient_microvolt_per_K": {"300 K": [625, 426, 228, 52], "600 K": [683, 485, 287, 97], "900 K": [720, 521, 323, 131]}, "seebeck_coefficient_with_scattering_by_density_of_states_microvolt_per_K": {"300 K": [614, 416, 218, 39], "600 K": [666, 467, 268, 67], "900 K": [693, 494, 295, 94]}, "seebeck_coefficient_by_axis_microvolt_per_K": {"a": {"300 K": [640, 442, 246, 75], "600 K": [727, 528, 331, 155], "900 K": [791, 592, 395, 210]}, "b": {"300 K": [611, 412, 216, 47], "600 K": [671, 473, 275, 85], "900 K": [705, 507, 308, 114]}, "c": {"300 K": [633, 434, 234, 53], "600 K": [687, 489, 290, 97], "900 K": [721, 523, 324, 130]}}, "conductivity_over_relaxation_time_1e18_per_ohm_m_s": {"300 K": [0.019, 0.2, 2.0, 19], "600 K": [0.019, 0.19, 1.9, 18], "900 K": [0.018, 0.18, 1.7, 16]}, "conductivity_over_relaxation_time_by_axis_1e18_per_ohm_m_s": {"a": {"300 K": [0.0018, 0.018, 0.19, 2.5], "600 K": [0.0022, 0.022, 0.23, 2.8], "900 K": [0.0027, 0.027, 0.27, 3.1]}, "b": {"300 K": [0.021, 0.21, 2.1, 17], "600 K": [0.019, 0.19, 1.8, 15], "900 K": [0.016, 0.16, 1.6, 13]}, "c": {"300 K": [0.036, 0.36, 3.7, 37], "600 K": [0.037, 0.37, 3.7, 34], "900 K": [0.034, 0.34, 3.4, 30]}}, "fermi_level_below_the_valence_band_top_eV": {"300 K": [-0.13, -0.07, 0.0, 0.14], "600 K": [-0.3, -0.18, -0.06, 0.13], "900 K": [-0.49, -0.31, -0.13, 0.1]}, "conductivity_mass_in_electron_masses": {"300 K": [1.4, 1.4, 1.4, 1.5], "600 K": [1.5, 1.5, 1.5, 1.6], "900 K": [1.6, 1.6, 1.6, 1.8]}, "seebeck_mass_in_electron_masses": {"300 K": [2.8, 2.8, 2.6, 1.8], "600 K": [2.2, 2.2, 2.1, 1.7], "900 K": [1.9, 1.9, 1.9, 1.7]}, "highest_power_factor_over_relaxation_time_1e10_W_per_m_K2_s": {"300 K": 11, "600 K": 21, "900 K": 29}, "doping_at_that_power_factor_per_cm3": {"300 K": 2e+20, "600 K": 4e+20, "900 K": 6e+20}, "seebeck_coefficient_at_that_power_factor_microvolt_per_K": {"300 K": 169, "600 K": 172, "900 K": 177}, "gap_of_these_bands_eV": 2.34}, "structure": {"cell": {"a": 5.791, "b": 11.51, "c": 5.574}, "sites": [["La", "4d", 0.1501, 0.1075, 0.25], ["Ga", "4d", 0.4815, 0.8351, 0.25], ["O", "4c", 0.3758, 0.25, 0], ["S", "4d", 0.0999, 0.8452, 0.25], ["S", "4d", 0.3427, 0.5096, 0.25]], "relaxed_in": "r²SCAN", "starting_structure": "a calculated one from the Materials Project"}, "ground_state": {"method": "r²SCAN", "program": "dft", "energy_above_hull_meV_per_atom": 13, "magnetic_order": "none"}, "notes_on_the_results": {"notes": ["The bands have a gap of 2.34 eV, against a gap of 2.33 eV without spin–orbit coupling. r²SCAN puts empty f bands too low and filled ones too high, so these results would be unreliable if the narrow f bands of La lay near a band edge, which this calculation doesn't tell.", "Within 0.3 eV of their top, the valence bands have maxima at the zone-boundary point k = (0.5, 0, 0) (one valley), at a point near k = (0, 0.06, 0.44) (2 valleys, 0.24 eV lower), at the zone-boundary point k = (0, 0, 0.5) (one valley, 0.26 eV lower) and at the zone-boundary point k = (0, 0.5, 0.5) (one valley, 0.27 eV lower). Here k is in the reciprocal axes of the conventional cell. Valleys with a barrier of under 15 meV between them count as one. Where two bands cross, the interpolation can make the crossing look like a valley.", "The sums count the calculated bands' states within 1.2 eV of the band edges, with BoltzTraP2's limit on the Fermi function's argument (fd._FD_XMAX) set to 60. For the second set, our script finds the mean squared velocity at each energy in bins of 0.005 meV, on up to eight randomly shifted k-meshes.", "BoltzTraP2 interpolated the bands from 711 k-points that symmetry leaves distinct, and misses further points near the edges by about 1 meV. The crystal's lattice planes lie up to 11.5 Å apart, so each k-point near a band edge was put on a line of 16 across the zone, at right angles to those planes. As a check, the sums were repeated with lines of half as many, and with a Fourier series that is smoother from one line to the next, each time with other random shifts. That changes the given tables of Seebeck coefficients and conductivities by 3% or less, with a coefficient's size taken as at least 86 μV/K and at most 500.", "The remaining notes are on the crystal's structure and ground state.", "The crystal lies 13 meV per atom above another structure of this formula, one built by analogy with a form of LaGaOSe₂, in space group Pca2_1."]}, "run_times": {"this_property": ["r²SCAN+SOC single point with band energies, 6 runs (20 atoms, 24 k-points): from 34 s (bands at 27 k-points) to 1.9 min (bands at 180 k-points) on 16 vCPUs, summing to 8.0 min.", "BoltzTraP2, band interpolation and Boltzmann transport, 3 runs (20 atoms, 27 bands): from 46 s (378 irreducible k-points) to 51 s (711 irreducible k-points) on 4 vCPUs (AMD EPYC), summing to 2.4 min.", "BoltzTraP2, band interpolation and search for valleys (20 atoms, 27 bands, 177 irreducible k-points): 2 s on 4 vCPUs (Intel Xeon).", "Together these used 2.3 vCPU-hours."]}}